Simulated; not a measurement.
{"formula": "Sc4GeC2As", "space_group": "P-6m2", "property": "plasma frequency and Fermi velocity", "method": {"name": "r²SCAN", "program": "The DFT code and BoltzTraP2 26.3.1", "known_error": "In our tests on 28 metals, its plasma frequencies missed the measured ones by 13% in the median and were mostly too high, most of all in the magnets Fe and FeSn, at 1.7 and 2.6 times the measured."}, "notes": ["BoltzTraP2 interpolated the bands from 300 irreducible k-points. The sums over the Fermi surface are at 300 K, without spin–orbit coupling. The plasma frequency is Drude's, unscreened. All electrons are taken to have one mean free path λ, which isn't calculated. Correlations that make electrons heavier are left out."], "structure": {"cell": {"a": 3.35, "c": 13.566}, "sites": [["Sc", "2g", 0, 0, 0.3477], ["Sc", "2h", "1/3", "2/3", 0.1664], ["Ge", "1a", 0, 0, 0], ["C", "2i", "2/3", "1/3", 0.2567], ["As", "1d", "1/3", "2/3", 0.5]], "relaxed_in": "r²SCAN", "starting_structure": "a calculated one from the Open Quantum Materials Database"}, "values": {"plasma_frequency_eV": 5.01, "rms_fermi_velocity_1e5_m_per_s": 9.19, "resistivity_times_mean_free_path_1e-16_ohm_m2": 18.1, "lowest_plasma_frequency_eV": 0.24, "highest_plasma_frequency_eV": 6.13, "resistivity_times_mean_free_path_along_best_axis_1e-16_ohm_m2": 12.1, "resistivity_times_mean_free_path_along_worst_axis_1e-16_ohm_m2": null}, "ground_state": {"method": "r²SCAN", "program": "dft", "energy_above_hull_meV_per_atom": 85, "magnetic_order": "none"}, "notes_on_the_results": {"notes": ["The plasma frequency is 6.13 eV in the ab plane and 0.24 along c, with a root mean square of 5.01. On their own k-mesh, these sums have 0.19 states per eV and atom at the Fermi level.", "The resistivity times λ is 12.1 × 10⁻¹⁶ Ω m² in the ab plane and 7300 along c, with a harmonic mean of 18.1. A product of over 999 isn't given as a value, since it is only rough, and the k-mesh's noise can make it far too low."]}, "run_times": {"this_property": ["r²SCAN single point with band energies, 2 runs (8 atoms, 432 k-points): 18 s (bands at 72 k-points) and 20 s (bands at 132 k-points) on 4 vCPUs.", "r²SCAN single point with band energies, 3 runs (8 atoms, 432 k-points): from 9 s to 13 s (both of those: bands at 320 k-points) on 16 vCPUs (AMD EPYC), summing to 34 s.", "BoltzTraP2, band interpolation and Boltzmann transport, 3 runs (8 atoms, 5 bands): from 5 s (132 irreducible k-points) to 7 s (300 irreducible k-points) on 4 vCPUs (AMD EPYC), summing to 18 s.", "Together these used 13 vCPU-minutes."]}}